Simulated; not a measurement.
{"formula": "NiIn", "space_group": "P6/mmm", "property": "surface energy and work function", "of": {"face": "(1 0 -1 0)", "termination": "half a plane of NiIn, with In at 1.51 Å beneath it as cut"}, "method": {"name": "r²SCAN on a slab", "program": "dft", "known_error": "In our r²SCAN tests, work functions were 0.2 eV too low on average and up to 0.7 (37 faces of 16 crystals), and five elements' mean surface energies within 21% of measurement; compounds' are untested."}, "notes": ["The slab has no spin, so any moment that Ni would take up at the face is left out.", "The surface stress is rough: in our test on one face of a metal, it went from 0.8 to 1.9 N/m with the mesh and the thickness.", "The cut leaves half of one plane on each side, and a face that ends in a whole plane can have very different values.", "The cut breaks 17.7 Ni–In (2.61 to 2.64 Å), 8.9 Ni–Ni (2.61 Å) and 4.4 In–In (3.02 Å) bonds per nm², for the two new faces together.", "The slab is bare and stoichiometric. A learned potential (PET-OMat) chose its cut and starting positions, from which r²SCAN relaxed it. A reconstruction may have been missed, and no other thickness was tried."], "caution": "The crystal's structure or ground state is in some doubt; see the notes after the results.", "values": {"surface_energy_J_per_m2": 1.33, "work_function_eV": 4.2, "tensile_surface_stress_averaged_over_directions_N_per_m": 0.8, "outer_atoms_move_out_from_slab_middle_A": {"Ni": -0.24, "In": 0.01}}, "structure": {"cell": {"a": 5.222, "c": 4.323}, "sites": [["Ni", "3f", 0.5, 0, 0], ["In", "1a", 0, 0, 0], ["In", "2d", "1/3", "2/3", 0.5]], "relaxed_in": "r²SCAN", "starting_structure": "a calculated one from the Materials Project", "slab": {"atoms": 36, "thickness_A": 13.6, "surface_cell": {"a": 5.22, "b": 8.65, "gamma": 90.0}}}, "ground_state": {"method": "r²SCAN", "program": "dft", "energy_above_hull_meV_per_atom": 0, "magnetic_order": "none"}, "notes_on_the_results": {"notes": ["Another cut of this face gives 1.36 J/m², as the mean of its two sides.", "The remaining notes are on the crystal's structure and ground state.", "Learned potentials relaxed some other structures of this formula and put them higher, and DFT didn't calculate them, so one may still be lower."]}, "run_times": {"this_property": ["The learned potential PET-OMat, screening and relaxations of candidate slabs, 3 runs (at most 112 atoms): from 28 s (1 face) to 2.2 min (12 faces) on 16 vCPUs (Intel Xeon), summing to 3.3 min.", "r²SCAN relaxation in a fixed cell, 6 runs (cell with vacuum): from 53 s (24 atoms, 49 k-points, 4 steps) to 13 min (60 atoms, 21 k-points, 4 steps) on 16 vCPUs, summing to 30 min.", "r²SCAN single point, 8 runs: from 33 s (24 atoms, 121 k-points, cell with vacuum) to 3.0 min (60 atoms, 55 k-points, cell with vacuum) on 16 vCPUs, summing to 11 min.", "r²SCAN single point, 3 runs (6 atoms): from 19 s (1,815 k-points) to 1.8 min (2,541 k-points) on 4 vCPUs (Intel Xeon), summing to 3.5 min.", "Together these used 12 vCPU-hours.", "These runs were for 6 cuts of its faces together."]}}